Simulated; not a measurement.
{"step": "SiClF2* → SiF2* + Cl*", "face": "ZrSi₂(021)", "about": "Part of a network of reactions for the thermal atomic layer deposition of ZrSi2 on itself. The slab was cut from the crystal at rev-vdW-DF2's lattice (a = 3.698, b = 14.789, c = 3.674 Å), and is 8.9 Å thick, with its lowest 56% of atoms held and Si outermost. In rev-vdW-DF2 it had the lowest surface energy, by only 2.8%, of 36 endings of 9 low-index faces that aren't polar, each in its smallest cell, at chemical potentials midway between those of the film's equilibria with its two neighbouring solids. In rev-vdW-DF2's tests of this slab with Cl, CO and an adatom, a finer k-mesh than the energies' moved an energy of adsorption by up to 0.02 eV (1.3%), a wider cell (where the site was the same) by 0.03 eV (2.3%), and more held layers by 0.10 eV (7.1%), where the percentages are of those energies' mean size. By rev-vdW-DF2's static energies this ending would take up more Si even at the film's Si-poor limit, so a lone fragment here binds to a face that would probably be partly covered.", "method": "Plane-wave PAW DFT in our DFT code. rev-vdW-DF2 made the structures and vibrations, from starts that learned potentials proposed, and r²SCAN+rVV10, optB88-vdW and RPBE are single points on those structures. optB88-vdW is close kin to rev-vdW-DF2, so their agreement shows little, and RPBE has no dispersion, so it binds large fragments too weakly. A star marks what is adsorbed. Each fragment is alone in its cell on a clean face, where a film that grows is crowded and rough. Energies are electronic, with no zero-point energy unless they say so. The slab is Zr18Si36, with its lowest 30 atoms held, in a cell of 0.92 nm² by 25 Å, with a dipole correction. Its k-mesh is 2×2 shifted for structures and 3×3 for energies, which are extrapolated from a Gaussian smearing of 0.2 eV. Each energy had a search for lower electronic states. rev-vdW-DF2's also tested for a magnet, and the other methods have spin only where it found one. Wavenumbers are with the slab held still, so by the reduced mass the stretch of a bond to one of its atoms is too low, by up to about half where that atom is much the lighter. Reactants and products are each at their lowest found, and apart, from runs that aren't among those timed here. Atoms count as bonded within 1.22 times the sum of their covalent radii plus 0.1 Å, and hollows of different stacking aren't told apart.", "search": "The learned potential PET-MAD began 18 scans and 40 guesses with the bonds half made, and refined the lowest, which it also tried at 24 other places. Another learned potential climbed from 32 copies of the lowest tops. DFT tried 2 of the lowest paths, and a lower one may exist. Moves between sites and conformers are taken to be faster than the step. One calculator jumped between all these structures, which is the likely cause of any warning on its trajectory's energy.", "known_errors": ["Against 15 barriers of small molecules on Ru, Rh, Ir and NiAl, derived from measurements (three are those of functionals that match molecular beams, one of them RPBE), the mean absolute error was 0.41 eV (46% of the mean size) in rev-vdW-DF2, 0.50 (55%) in r²SCAN+rVV10, 0.35 (39%) in optB88-vdW and 0.16 (18%) in RPBE. On average rev-vdW-DF2 put the 7 from the gas 0.56 eV (77%) too low, the 5 splittings on the surface 0.29 eV (31%) too low and the 3 recombinations 0.28 eV (22%) too high. In rev-vdW-DF2, 29 differences between them of over 0.2 eV (0.87 on average) were 58% off, and 86% had the right sign. So rev-vdW-DF2 missed our pass mark (0.2 eV and 25%, with differences under 50% off and 85% right in sign). RPBE met it. Trends between faces are barely tested. No measured case had a halogen, a precursor or a large ligand, or was on Mo or a silicide.", "A random 162 steps were searched again on PET-MAD alone, about three times as hard and from another seed. In rev-vdW-DF2 its top was over 0.1 eV lower (about 14% of a typical barrier) in 24, and that much higher in 11. Only 10 of the lower ones were converged saddles that lead to the products, and those were at most 0.5 eV lower.", "As a test of the program alone, VASP made r²SCAN+rVV10 single points on the same structures for 1099 steps of smaller fragments without spin. Its barriers differed from our DFT code's by a mean 0.004 eV (0.6% of their mean size), and by at most 0.03."], "outcome": "The top is a saddle that was converged on DFT's forces, with a negative curvature along its mode. DFT relaxations from its two sides gave the structures before and after it. Those could stop at 0.05 eV/Å, so either may be a shelf and no true minimum.", "top_above_the_reactants_eV": {"rev-vdW-DF2": 0.52, "r²SCAN+rVV10": 0.67, "optB88-vdW": 0.57, "RPBE": 0.69, "range": "0.17 eV, 28% of their mean size (0.15 eV without RPBE)"}, "reaction_energy_eV": {"rev-vdW-DF2": -0.57, "r²SCAN+rVV10": -0.62, "optB88-vdW": -0.48, "RPBE": -0.53, "range": "0.14 eV, 25% of their mean size (0.14 eV without RPBE)", "signs": "agree"}, "rates": {"about": "By transition-state theory, at kT/h over the highest in free energy of the top and the two sides, with no tunnelling, diffusion or count of equivalent paths. Where two fragments meet, a constant is per site, and is to be multiplied by both coverages. The adsorbate's atoms vibrate harmonically on a rigid slab, with imaginary modes and those under 50 cm⁻¹ raised to that, which understates the entropy of what is loosely bound.", "°C": [200, 300, 400], "forward": {"rev-vdW-DF2_zero_point_change_to_the_top_eV": -0.03, "rev-vdW-DF2_prefactor_over_the_top_at_300_°C_per_s": "1.2e+12", "log10_rate_constant_per_s": {"rev-vdW-DF2": [6.8, 7.7, 8.4], "r²SCAN+rVV10": [5.3, 6.5, 7.3], "optB88-vdW": [6.3, 7.3, 8.1], "RPBE": [5.1, 6.3, 7.2], "range": [1.7, 1.4, 1.2], "range_without_RPBE": [1.5, 1.2, 1.1]}}, "backward": {"rev-vdW-DF2_zero_point_change_to_the_top_eV": -0.02, "rev-vdW-DF2_prefactor_over_the_top_at_300_°C_per_s": "2.0e+12", "log10_rate_constant_per_s": {"rev-vdW-DF2": [0.8, 2.8, 4.3], "r²SCAN+rVV10": [-1.2, 1.2, 2.8], "optB88-vdW": [1.2, 3.2, 4.5], "RPBE": [-0.5, 1.7, 3.3], "range": [2.4, 2.0, 1.7], "range_without_RPBE": [2.4, 2.0, 1.7]}}}, "in_rev-vdW-DF2": {"apart": {"SiClF2*": "Si to 1 Si; Cl to 1 Zr", "Cl*": "Cl to 1 Si and 1 Zr", "SiF2*": "Si to 2 Si and 1 Zr"}, "along_the_path": {"before": {"eV_against_the_top_on_the_structures_mesh": -0.05, "parting_Si2–Cl4_Å": 2.31, "bonded": "F to 1 Zr; Si to 2 Si and 2 Zr; Cl to 1 Zr"}, "top": {"eV_against_the_top_on_the_structures_mesh": 0.0, "parting_Si2–Cl4_Å": 2.8, "bonded": "F to 1 Zr; Si to 2 Si and 1 Zr; Cl to 1 Zr"}, "after": {"eV_against_the_top_on_the_structures_mesh": -0.74, "parting_Si2–Cl4_Å": 4.58, "bonded": "Si to 2 Si and 1 Zr; Cl to 1 Si and 2 Zr"}}, "at_the_top": {"bonds_to_the_slab_Å": {"F1–Zr(s)": [2.6], "Si2–Si(s)": [2.4, 2.45], "Si2–Zr(s)": [3.35], "Cl4–Zr(s)": [2.56]}, "own_bonds_Å": {"F1–Si2": 1.68, "Si2–F3": 1.6}, "bader_charge_e": -0.72, "bader_charges_e": {"F1": -0.89, "Si2": 1.65, "F3": -0.85, "Cl4": -0.64}, "work_function_eV": {"clean": 4.95, "with_it": 5.54}, "d_band_centre_of_the_bonded_atoms_when_clean_eV": 1.31, "largest_move_of_a_slab_atom_Å": 0.24, "wavenumbers_cm-1": "36i 83 97 117 144 161 180 221 272 330 644 848", "structure_Å": "F1 0.00 0.00 1.37; Si2 0.74 -1.47 1.05; F3 1.28 -1.88 2.50; Cl4 -1.84 -2.37 1.63; Zr(s) -0.05 1.06 -1.00; Si(s) 2.30 -0.54 -0.52; Si(s) 0.34 -3.37 -0.45; Zr(s) -2.09 -1.96 -0.88"}}, "run_times": ["a search for a fragment's poses with the learned potential PET-MAD (58 atoms): 264 s on 16 vCPUs (AMD EPYC).", "a search for a step's saddles with the learned potential PET-MAD (58 atoms): 793 s on 16 vCPUs (Intel Xeon).", "rev-vdW-DF2 search for a saddle and its ends in our DFT code, with the learned potential PET-MAD choosing the steps (58 atoms): 652 s on 16 vCPUs (AMD EPYC).", "rev-vdW-DF2 relaxation of a slab in our DFT code (54 atoms): 18 s on 16 vCPUs (AMD EPYC).", "rev-vdW-DF2 single point on a slab in our DFT code, with a search for lower electronic states, 3 runs (54 to 58 atoms): 11 to 247 s each on 16 vCPUs (AMD EPYC, Intel Xeon).", "r²SCAN+rVV10 single point on a slab in our DFT code, with a search for lower electronic states, 2 runs (54 to 58 atoms): 67 to 105 s each on 16 vCPUs (AMD EPYC, Intel Xeon).", "optB88-vdW single point on a slab in our DFT code, with a search for lower electronic states, 2 runs (54 to 58 atoms): 47 to 50 s each on 16 vCPUs (Intel Xeon).", "RPBE single point on a slab in our DFT code, with a search for lower electronic states, 2 runs (54 to 58 atoms): 16 to 25 s each on 16 vCPUs (AMD EPYC, Intel Xeon).", "searches for saddles and their ends with a learned potential, and not DFT (58 atoms): 19 s on one shared H100.", "rev-vdW-DF2 force constants of an adsorbate by finite differences in our DFT code (58 atoms): 166 s on 16 vCPUs (AMD EPYC)."]}